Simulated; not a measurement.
{"formula": "MgMn2Se3", "space_group": "Immm", "property": "dielectric response", "method": {"name": "r²SCAN finite displacements for the vibrations and the Born charges, by forces and Berry phases, and PBEsol+U (U = 3.9 eV on Mn) perturbation theory for the electronic permittivity, at 0 K, in its magnetic order and averaged over that order's domains", "program": "dft", "known_error": "In our tests on magnetic insulators, nearly all with a U, PBEsol's electronic permittivity on its own structures was typically 17% above the measured one (17 crystals, whose mean errors ran from 5 to 40%), and in CrN, where it stood in as it does here, both permittivities were about 35% above those of one measured film."}, "notes": ["The indices and the reflectance, at normal incidence, hold well below the gap and above the vibrations, and the polarisability is by Clausius and Mossotti's relation. A single permittivity is a mean over directions, and the single index and the reflectance follow from the mean electronic permittivity. The principal indices are listed lowest first, and the birefringence is their spread.", "Tensors have x along a and y in the plane of a and b, and a Born tensor is that of the atom at its site's listed position, with a row for each direction of the field. An element's sites are numbered in the structure's order.", "The listed frequencies are harmonic, at Γ and transverse, with each degenerate set given once. Stability away from Γ wasn't calculated.", "The remaining notes are on the crystal's structure and ground state.", "A non-collinear magnetic order, of which none was calculated, may be lower.", "r²SCAN can choose the wrong magnetic order, or give one to a crystal that really has none."], "caution": "Some of these results are doubtful; see the notes after them.", "values": {"static_permittivity": 23.0, "electronic_permittivity": 8.32, "ionic_permittivity": 14.7, "refractive_index": 2.89, "principal_refractive_indices": [2.872, 2.889, 2.894], "birefringence": 0.022, "reflectance_below_the_gap": 0.235, "electronic_polarisability_Å3_per_formula_unit": 20.5, "static_permittivity_tensor": [[24.7, 0, 0], [0, 23.3, 0], [0, 0, 21.1]], "electronic_permittivity_tensor": [[8.35, 0, 0], [0, 8.37, 0], [0, 0, 8.25]], "born_charges_e": [{"site": "Mg", "mean": 2.51, "tensor": [[2.45, 0, 0], [0, 2.41, 0], [0, 0, 2.68]]}, {"site": "Mn", "mean": 2.7, "tensor": [[2.81, 0, 0], [0, 2.76, 0], [0, 0, 2.54]]}, {"site": "Se1", "mean": -2.63, "tensor": [[-2.9, 0, 0], [0, -2.34, 0], [0, 0, -2.65]]}, {"site": "Se2", "mean": -2.65, "tensor": [[-2.59, 0, 0], [0, -2.79, 0], [0, 0, -2.55]]}], "infrared_active_frequencies_cm-1": [101, 106, 123, 141, 145, 157, 187, 212, 224], "permittivity_that_each_adds": [0.02, 0.76, 4.04, 3.63, 3.47, 0.3, 1.4, 0.57, 0.53], "other_optical_frequencies_cm-1": [88, 94, 129, 144, 166, 170], "highest_polar_longitudinal_frequency_cm-1": 269}, "structure": {"cell": {"a": 3.851, "b": 5.444, "c": 11.544}, "sites": [["Mg", "2a", 0, 0, 0], ["Mn", "4i", 0, 0, 0.3334], ["Se", "2d", 0.5, 0, 0.5], ["Se", "4j", 0.5, 0, 0.1676]], "relaxed_in": "r²SCAN", "starting_structure": "a calculated one from the Alexandria database"}, "ground_state": {"method": "r²SCAN", "program": "dft", "energy_above_hull_meV_per_atom": 36, "magnetic_order": "antiferromagnetic"}, "notes_on_the_results": {"notes": ["Those differ slightly, which adds to the error of any difference between the runs, and can by itself fail a check.", "Perturbation theory here doesn't take r²SCAN with spin, so the electronic permittivity is PBEsol+U's, on the same structure. HSE06 gave no electronic permittivity. The response to a field didn't converge with the k-points of our usual mesh, and no finer one was run. So PBEsol stood in for HSE06, with a U of 3.9 eV on Mn. In our tests PBEsol+U's value was 8 to 34% above HSE06's in seven magnets, and 81% in one with a narrow gap, so it doesn't compare well with another crystal's in HSE06.", "Of the 14.7 that the ions add to the mean permittivity, 4.04 comes from the vibration at 123 cm⁻¹ (kinetic energy 63% Mn and 37% Se), 3.63 from that at 141 cm⁻¹ (58% Se, 32% Mn and 10% Mg) and 3.47 from that at 145 cm⁻¹ (63% Mn and 36% Se). The lowest vibration that adds 0.1 or more is at 106 cm⁻¹ (46% Se, 38% Mn and 16% Mg), and adds 0.76. The polar vibrations' mean frequency, weighted by what each adds and taken over inverse squares, is 139 cm⁻¹.", "The lowest optical vibration's kinetic energy is 76% Mn and 24% Se, and the highest one's 87% Mg.", "The structure's symmetry forbids piezoelectricity.", "For comparison, the crystal was relaxed again and calculated wholly in PBEsol, with a U of 3.9 eV on Mn. Its volume there is 0.2% larger. Its gap on the k-mesh is then 1.51 eV. That gives a mean electronic permittivity of 8.31 and a static one of 21.6, with the lowest vibration at 84 cm⁻¹. That relaxation, and any run in PBEsol with phonons or Berry phases, count in this record's times, but not in its values.", "A separate calculation in HSE06, on the structure that is given, and free to go on to a finer k-mesh, gave a mean electronic permittivity of 7.29.", "The remaining notes are on the crystal's structure and ground state.", "In its magnetic order, a distortion shifts atoms by up to 0.02 Å, which is averaged out in the structure that is given.", "Without a U, the gap in r²SCAN of a compound with moments on an open d shell can be several times too narrow."]}, "run_times": {"this_property": ["r²SCAN finite-difference Γ-point phonons with their ground state (12 atoms, 100 k-points, spin-polarised): 4.5 min on 16 vCPUs (Intel Xeon).", "r²SCAN single point with Berry-phase polarisation, 13 runs (12 atoms, 8×8×8 k-mesh, spin-polarised): 43 s to 4.4 min each on 16 vCPUs, summing to 34 min.", "HSE06 single point (12 atoms, 25 k-points, spin-polarised): 63 s on 16 vCPUs (Intel Xeon).", "HSE06 DFPT permittivity and Born charges with their ground state (12 atoms, 25 k-points, spin-polarised): 15 min on 32 vCPUs (Intel Xeon).", "PBEsol+U single point (12 atoms, 36 k-points, spin-polarised): 16 s on 4 vCPUs (Intel Xeon).", "PBEsol+U single point, 2 runs (12 atoms, 180 k-points, spin-polarised): 5 to 11 s each on 16 vCPUs.", "PBEsol+U single point with band energies, 4 runs (12 atoms, 180 k-points, spin-polarised): from 9 s to 31 s (both of those: bands at 103 k-points) on 16 vCPUs, summing to 69 s.", "PBEsol+U DFPT permittivity and Born charges with their ground state (12 atoms, 25 k-points, spin-polarised): 2.3 min on 16 vCPUs (Intel Xeon).", "PBEsol+U DFPT permittivity and Born charges with their ground state (12 atoms, 100 k-points, 200-point k-mesh for the density and further k-points of its own for the field's response, spin-polarised): 72 s on 16 vCPUs (AMD EPYC).", "PBEsol+U relaxation (12 atoms, 36 k-points, spin-polarised, 4 steps): 22 s on 4 vCPUs (Intel Xeon).", "PBEsol+U DFPT Γ-point phonons, permittivity and Born charges with their ground state (12 atoms, 100 k-points, 200-point k-mesh for the density and further k-points of its own for the field's response, spin-polarised): 97 s on 16 vCPUs (AMD EPYC).", "Together these used 20 vCPU-hours."]}}